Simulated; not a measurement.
{"formula": "Cs2PtPa3O12", "space_group": "R-3m", "property": "relaxed structure and formation energy", "method": {"name": "r²SCAN", "program": "dft", "known_error": "On compounds of Pa to Cm in our tests, with or without rVV10, it missed over 50 measured formation enthalpies by 0.07 to 0.08 eV per atom and 147 volumes by 2.2% on average. Its competing phases and elements may have used any of our builds. Put on one zero, their energies agreed within 0.13 meV per atom in nine of ten, but about one magnetic run in fifty ended in another state."}, "notes": ["The values with spin–orbit coupling rest on a further run, with no atom moved and the spins started along c. All the others leave it out. With Pa to Cm we haven't tested the coupling's effect on the formation energy against measurement, and it can differ much between functionals and between programs.", "The hull is built from a list of measured and predicted phases of these elements, in the same method. Most of those were relaxed by a learned potential and then loosely by DFT, which in a few left the potential's cell as it was.", "In our tests the cohesive energies of 22 transition metals missed by 0.4 eV per atom on average, and a compound carries its elements' errors in proportion.", "In our tests the cohesive energies of Th to Cm missed by up to 1 eV per atom.", "A label such as O1 counts that element's sites, in the structure's order.", "The formation energy is relative to bcc Cs, fcc Pt, tetragonal Pa and O₂ molecules.", "Our list of phases has no other structure of this formula, so none was compared.", "Few compounds of Pa have been made, so a missing competing phase is likelier than usual.", "Protactinium has no stable isotope, so this crystal is radioactive.", "Its gap is called direct or indirect in the zone of the magnetic cell, which is twice as large as the crystal's primitive cell and folds its bands.", "Its band edges weren't searched for again with spin–orbit coupling, so its gap with that may be too wide. Its two gaps alone don't show whether spin–orbit coupling has inverted the bands.", "The magnetic orders were compared without spin–orbit coupling, which is strong on Pt, and can change which is lowest.", "r²SCAN can choose the wrong magnetic order, or give one to a crystal that really has none."], "caution": "Some of these results are doubtful; see the notes after them.", "values": {"formation_energy_eV_per_atom": -2.579, "energy_above_hull_meV_per_atom": 111, "cohesive_energy_eV_per_atom": 5.93, "band_gap_eV": 0.13, "gap_is_direct": false, "least_direct_gap_eV": 0.23, "density_g_per_cm3": 6.42, "volume_Å3_per_atom": 19.35, "magnetic_order": "antiferromagnetic", "kind_of_order_is_decided_in_this_method": true, "net_moment_μB_per_formula_unit": 0.0, "formation_energy_with_spin_orbit_eV_per_atom": -2.611, "band_gap_with_spin_orbit_eV": 0.07, "dimensions_of_bonding": 3, "is_polar": false, "nearest_neighbours_Å": {"Pt–O": 1.91, "Pa–O": 2.15, "Cs–O": 3.39}, "neighbours": {"Cs": "9 O (3 at 3.39, 3 at 3.57 and 3 at 3.89 Å) [9 more O at 4.03 to 4.06 Å]", "Pt": "6 O at 1.91 Å [PtO₆ octahedron]", "Pa": "6 O (4 at 2.15 and 2 at 2.21 Å) [PaO₆ octahedron]", "O1": "1 Pt at 1.91 Å, 1 Pa at 2.21 Å and 1 Cs at 3.57 Å", "O2": "2 Pa at 2.15 Å (137° apart) and 2 Cs at 3.39 and 3.89 Å"}, "shortest_distances_of_other_pairs_Å": {"Pt–Pa": 3.91, "Pa–Pa": 3.99}, "lowest_mixture_of_other_formulas": [{"formula": "CsPaO3", "space_group": "Fd-3m", "share_of_atoms": 0.556, "formation_energy_eV_per_atom": -3.303, "structure_is_from": "our own calculations"}, {"formula": "Pa2O5", "space_group": "R-3m", "share_of_atoms": 0.194, "formation_energy_eV_per_atom": -3.848, "structure_is_from": "our own calculations"}, {"formula": "PtO2", "space_group": "Pnnm", "share_of_atoms": 0.167, "formation_energy_eV_per_atom": -0.625, "structure_is_from": "the Materials Project"}, {"formula": "O2", "space_group": "C2/m", "share_of_atoms": 0.083, "formation_energy_eV_per_atom": -0.028, "structure_is_from": "the Materials Project"}], "energy_above_that_mixture_meV_per_atom": 111}, "structure": {"cell": {"a": 7.972, "c": 18.981}, "sites": [["Cs", "6c", 0, 0, 0.3763], ["Pt", "3a", 0, 0, 0], ["Pa", "9d", 0.5, 0, 0.5], ["O", "18h", 0.1141, 0.8859, 0.9434], ["O", "18h", 0.1274, 0.8726, 0.1936]], "relaxed_in": "r²SCAN", "before_relaxation": {"source": "a calculated one from the Alexandria database", "space_group": "R-3m", "cell": {"a": 8.032, "c": 19.113}, "sites": [["Cs", "6c", 0, 0, 0.3766], ["Pt", "3a", 0, 0, 0], ["Pa", "9d", 0.5, 0, 0.5], ["O", "18h", 0.1157, 0.8843, 0.9425], ["O", "18h", 0.1276, 0.8724, 0.193]]}}, "notes_on_the_results": {"notes": ["DFT reaches this structure both by itself and after a learned potential has taken the relaxation's first steps. No distortion of lower symmetry was looked for, except any that an order of spins or orbitals brings, so the crystal may be unstable against one.", "Through its 6 O, Pt shares corners with 6 Pa. Through its 6 O, Pa shares corners with 2 Pt and 4 Pa (Pa–O–Pa 137°). That count leaves out Cs.", "Without a U, the gap in r²SCAN of a compound with moments on an open d shell can be several times too narrow."]}, "run_times": {"relaxation_and_ground_state": ["The learned potential PET-MAD, first guess at the structure, which DFT may not use (18 atoms): 10 s on 4 vCPUs (Intel Xeon).", "r²SCAN single point, 4 runs (18 atoms): from 17 s (108 k-points, light settings) to 33 s (4×4×4 k-mesh, spin-polarised, light settings) on 4 vCPUs (Intel Xeon), summing to 1.8 min.", "r²SCAN single point, 12 runs (spin-polarised): from 4 s (18 atoms, 98 k-points, light settings) to 1.8 min (36 atoms, 200 k-points) on 16 vCPUs, summing to 4.8 min.", "r²SCAN relaxation, 4 runs (18 atoms, spin-polarised): from 12 s (5×5×5 k-mesh, 2 steps) to 1.7 min (5×5×5 k-mesh, 12 steps) on 16 vCPUs, summing to 2.7 min.", "r²SCAN single point with band energies, 4 runs (36 atoms, spin-polarised): from 48 s (24 k-points, bands at 10 k-points) to 4.4 min (200 k-points, bands at 40 k-points) on 16 vCPUs (Intel Xeon), summing to 12 min.", "r²SCAN+SOC single point with band energies (36 atoms, 24 k-points, bands at 10 k-points): 48 s on 16 vCPUs (AMD EPYC).", "Together these used 5.6 vCPU-hours."]}}